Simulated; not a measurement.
{"material": "amorphous Al₆₀La₄₀ oxide", "family": "amorphous high-κ oxides", "design": {"base": "La", "second": "Al", "second_percent": 60, "third": null, "third_percent": 0, "fourth": null, "fourth_percent": 0, "nitrogen": 0}, "nominal_atomic_percent": {"Al": 24.0, "La": 16.0, "O": 60.0}, "method": "One cell of this glass, which learned potentials quenched from the melt and DFT then relaxed. One cell's values scatter about the glass's. Springs kept the hot anions from pairing. So fast a quench leaves more disorder than a real glass has, and the composition may really crystallise or unmix. VASP then calculated the cells in r²SCAN+rVV10 at one k-point, without spin. A cell counts as relaxed if no force is over 0.15 eV/Å. A learned potential proposes how the ions follow a strain or a field, and directions in which it slides are pinned. That can leave one cell's modulus a fifth too high. The moduli are Voigt's averages, an upper bound. Neighbours are counted within 1.32 times the cation's usual distance to its three nearest anions, and their means are over the cations. The mean bond length averages each kind of bond's median. The formation energy is from the elements' crystals and molecules, whose runs had their own cutoff and k-meshes, with no correction. The electrons' responses are plain r²SCAN's. The spectrum is of independent electrons on a finer mesh, with the empty bands raised by HSE06's shift. Tauc's line is fitted where α is 30,000 to 200,000 per cm, and no gap is given where it ends well below the cells' lowest transitions. The index is at 633 nm, from ε∞ in a finite field, with that spectrum's dispersion.", "check_against_measurements": {"summary": "Against measurements on dense films and bulk glasses of oxides and oxynitrides, this method's mean error, and its root-mean-square error in a change, were: density 1% low and 5% (45 cases); Young's modulus 18% low and 21% (29 cases); index 1% high and 3% (34 cases); dielectric constant κ 3% low and 37% (76 cases); Tauc gap 13% low and 23% (31 cases, and 1 with no value). Over amorphous materials of all sorts, they were 1% high and 2% for 50 bond lengths, and 1% high and 13% for 53 coordination numbers. No formation energy or thermal conductivity was compared.", "properties": {"density": {"bar": "met", "least_change_taken_as_resolved": "12%"}, "Young's modulus": {"bar": "missed, with an error in a change of 21% (23% among films), against a bar of 11% and 64% for predicting no change", "least_change_taken_as_resolved": "26%"}, "refractive index": {"bar": "missed, with an error in a change of 4.1% among films, against a bar of 3.5% and 19% for predicting no change", "least_change_taken_as_resolved": "7%"}, "dielectric constant κ": {"bar": "missed, with an error in a change of 37% (45% among films), against a bar of 15% and 90% for predicting no change", "least_change_taken_as_resolved": "57%"}, "Tauc gap": {"bar": "missed, with an error in a change of 23%, against a bar of 9% and 39% for predicting no change", "least_change_taken_as_resolved": "26%"}, "mean bond length": {"bar": "missed, with an error in a change of 2.7% among films, against a bar of 2% and 22% for predicting no change", "least_change_taken_as_resolved": "4%"}, "mean coordination number": {"bar": "missed, with an error in a change of 13% (15% among films), against a bar of 10% and 69% for predicting no change", "least_change_taken_as_resolved": "17%"}}}, "atoms_in_the_cell": {"Al": 24, "La": 16, "O": 60}, "density_g_per_cm3": 4.842, "youngs_modulus_gpa": 118.903, "mean_coordination": 5.625, "mean_bond_length_angstrom": 2.184, "formation_energy_ev_per_atom": -3.483, "static_dielectric_constant": 14.949, "refractive_index": 1.875, "tauc_gap_ev": 5.99, "bulk_modulus_gpa": 102.068, "shear_modulus_gpa": 45.527, "electronic_dielectric_constant": 3.441, "hse06_gap_between_levels_at_gamma_ev": 5.414, "failures": [], "structure_from_the_learned_potential": {"cubic_cell_side_angstrom": 10.95, "positions_angstrom": {"Al": [[8.693, 10.559, 0.762], [0.767, 1.238, 6.404], [7.737, 9.668, 4.651], [0.516, 4.067, 9.427], [9.259, 8.131, 7.079], [3.336, 5.078, 7.956], [9.16, 5.47, 1.627], [2.841, 7.932, 4.062], [10.364, 8.153, 1.557], [1.823, 1.105, 2.204], [7.18, 9.324, 9.518], [9.514, 10.781, 8.425], [5.397, 9.548, 7.1], [6.513, 3.423, 4.628], [1.183, 6.787, 6.608], [2.938, 2.451, 8.078], [0.479, 5.881, 3.705], [5.796, 3.893, 9.077], [8.835, 1.343, 5.859], [3.235, 6.175, 1.821], [1.554, 3.999, 1.305], [8.019, 6.241, 3.789], [2.483, 9.138, 1.143], [6.948, 1.165, 2.534]], "La": [[8.072, 6.03, 9.518], [8.443, 2.535, 10.22], [6.295, 8.304, 1.885], [5.469, 6.559, 5.682], [0.764, 7.199, 9.907], [2.278, 9.599, 7.359], [5.683, 4.192, 1.665], [0.021, 9.726, 4.118], [3.107, 3.677, 4.577], [4.286, 7.569, 9.873], [4.327, 0.006, 4.208], [9.169, 4.544, 6.584], [9.89, 2.541, 2.948], [4.756, 0.427, 10.755], [6.046, 1.484, 7.211], [0.983, 0.563, 10.27]], "O": [[1.383, 10.829, 5.517], [9.504, 0.104, 10.19], [8.771, 0.29, 4.482], [2.879, 1.626, 3.448], [9.21, 9.022, 5.61], [6.616, 10.484, 3.242], [2.157, 2.263, 6.542], [8.7, 9.173, 8.506], [0.835, 4.268, 2.921], [2.204, 6.51, 8.079], [7.121, 10.151, 0.116], [8.419, 1.166, 1.49], [0.433, 5.641, 5.502], [7.521, 5.993, 2.086], [4.673, 8.029, 7.419], [3.615, 5.279, 6.231], [6.59, 9.952, 5.94], [8.266, 6.712, 7.233], [9.078, 9.28, 1.87], [6.122, 2.112, 9.559], [2.962, 1.069, 9.107], [0.009, 7.837, 7.495], [0.607, 9.076, 0.664], [4.367, 9.185, 0.751], [2.122, 3.913, 8.65], [0.979, 4.924, 10.897], [4.726, 5.393, 9.04], [10.689, 2.519, 9.481], [0.203, 0.161, 7.843], [0.051, 7.518, 3.052], [7.431, 7.873, 4.067], [2.46, 7.281, 0.71], [9.29, 3.877, 1.007], [7.708, 2.675, 5.791], [8.48, 0.897, 7.544], [9.594, 5.456, 3.398], [2.556, 0.035, 1.008], [7.424, 5.129, 5.009], [6.746, 4.432, 10.582], [5.206, 4.559, 3.992], [0.226, 0.651, 2.757], [10.382, 2.179, 5.749], [1.915, 8.018, 5.552], [4.506, 3.224, 7.861], [5.918, 10.176, 8.668], [2.35, 9.095, 9.585], [5.483, 1.57, 1.661], [2.402, 9.239, 2.979], [7.369, 4.115, 8.152], [2.446, 6.321, 3.427], [4.901, 6.491, 1.446], [4.19, 10.731, 6.592], [6.677, 7.76, 10.085], [5.231, 2.145, 5.052], [9.75, 6.787, 0.584], [3.228, 4.42, 1.612], [4.555, 8.179, 4.268], [7.328, 2.807, 3.167], [10.273, 5.175, 8.716], [1.269, 2.32, 1.038]]}}, "structure_relaxed_by_dft": {"cubic_cell_side_angstrom": 10.952, "positions_angstrom": {"Al": [[8.714, 10.558, 0.772], [0.774, 1.238, 6.39], [7.74, 9.674, 4.656], [0.507, 4.065, 9.427], [9.269, 8.136, 7.092], [3.336, 5.08, 7.958], [9.159, 5.461, 1.633], [2.83, 7.935, 4.062], [10.357, 8.145, 1.563], [1.823, 1.104, 2.199], [7.194, 9.331, 9.527], [9.525, 10.791, 8.427], [5.409, 9.547, 7.106], [6.52, 3.426, 4.633], [1.188, 6.784, 6.621], [2.935, 2.462, 8.064], [0.473, 5.874, 3.715], [5.798, 3.9, 9.071], [8.839, 1.337, 5.863], [3.245, 6.173, 1.821], [1.554, 3.996, 1.301], [8.028, 6.245, 3.802], [2.483, 9.134, 1.126], [6.937, 1.172, 2.518]], "La": [[8.076, 6.025, 9.519], [8.435, 2.515, 10.222], [6.308, 8.315, 1.883], [5.457, 6.566, 5.664], [0.761, 7.194, 9.92], [2.281, 9.594, 7.372], [5.698, 4.199, 1.663], [0.023, 9.727, 4.112], [3.109, 3.678, 4.573], [4.308, 7.573, 9.872], [4.315, 0.001, 4.234], [9.177, 4.538, 6.588], [9.872, 2.529, 2.949], [4.748, 0.428, 10.747], [6.044, 1.486, 7.207], [0.993, 0.565, 10.269]], "O": [[1.397, 10.82, 5.514], [9.521, 0.092, 10.197], [8.778, 0.287, 4.479], [2.874, 1.623, 3.448], [9.221, 9.025, 5.616], [6.598, 10.505, 3.249], [2.16, 2.271, 6.524], [8.706, 9.182, 8.511], [0.837, 4.27, 2.919], [2.213, 6.521, 8.095], [7.135, 10.167, 0.118], [8.421, 1.164, 1.492], [0.423, 5.648, 5.514], [7.527, 5.998, 2.1], [4.691, 8.022, 7.425], [3.596, 5.295, 6.231], [6.595, 9.98, 5.948], [8.273, 6.713, 7.241], [9.073, 9.276, 1.888], [6.095, 2.12, 9.55], [2.964, 1.085, 9.107], [0.019, 7.841, 7.52], [0.598, 9.063, 0.663], [4.373, 9.19, 0.772], [2.106, 3.918, 8.636], [0.977, 4.927, 10.894], [4.717, 5.391, 9.061], [10.677, 2.517, 9.471], [0.211, 0.165, 7.836], [0.045, 7.504, 3.057], [7.434, 7.881, 4.078], [2.474, 7.278, 0.702], [9.275, 3.872, 0.993], [7.711, 2.668, 5.786], [8.482, 0.904, 7.553], [9.594, 5.434, 3.409], [2.553, 0.028, 1.006], [7.42, 5.126, 5.011], [6.749, 4.429, 10.577], [5.204, 4.552, 3.997], [0.219, 0.649, 2.736], [10.384, 2.179, 5.735], [1.909, 8.018, 5.56], [4.497, 3.249, 7.85], [5.914, 10.166, 8.683], [2.372, 9.124, 9.616], [5.496, 1.596, 1.615], [2.386, 9.237, 2.97], [7.37, 4.111, 8.143], [2.446, 6.321, 3.424], [4.913, 6.493, 1.46], [4.194, 10.728, 6.608], [6.694, 7.765, 10.098], [5.237, 2.144, 5.056], [9.743, 6.782, 0.584], [3.232, 4.418, 1.601], [4.547, 8.201, 4.274], [7.324, 2.802, 3.168], [10.274, 5.179, 8.717], [1.282, 2.317, 1.024]]}}, "run_times": ["melt and quench on the learned potential PET-MAD-S 1.6 (with VASP's single points, to correct its pressure), 6 runs (100 atoms): 3,745 to 7,754 s each on 4 vCPUs (AMD EPYC, Intel Xeon).", "r²SCAN+rVV10 relaxation in VASP, 6 runs (100 atoms): 420 to 1,288 s each on 16 vCPUs (AMD EPYC, Intel Xeon).", "r²SCAN response to a field in VASP, 4 runs (100 atoms): 1,609 to 2,269 s each on 16 vCPUs (AMD EPYC).", "r²SCAN+rVV10 force constants in VASP, 4 runs (100 atoms): 622 to 1,197 s each on 16 vCPUs (AMD EPYC, Intel Xeon).", "r²SCAN+rVV10 elastic constants in VASP, 6 runs (100 atoms): 1,214 to 2,433 s each on 16 vCPUs (AMD EPYC, Intel Xeon).", "HSE06 levels in VASP, 4 runs (100 atoms): 202 to 430 s each on 16 vCPUs (AMD EPYC, Intel Xeon).", "r²SCAN optical spectrum in VASP, 4 runs (100 atoms): 688 to 1,226 s each on 16 vCPUs (AMD EPYC)."]}